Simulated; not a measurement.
{"formula": "Sc4Ti2Si3N3", "space_group": "C2/c", "property": "orbital make-up of the electronic states", "method": {"name": "r²SCAN, with Löwdin's projections of the states", "program": "our DFT code", "known_error": "In our tests on 61 crystals, our DFT code and VASP agreed within 0.05 eV on a centre and 1 point on a share nine times in ten, but another choice of orbitals often changes a share by 10 to 60% of itself, and typically moves a centre by 0.1 eV, or by 0.3 for an early metal's d and 0.7 for a metal's p."}, "notes": ["Our DFT code projects the states on free atoms' orbitals, made orthogonal by Löwdin's method, and our own script averages over energy, so counts and shares are approximate.", "A shell's centre is the mean energy of the middle 80% of its filled states, over all its element's atoms, and its marks are the means around their 10% and 90% points. Its count includes its share of the bonds, so a formally empty shell has one too.", "What a shell has below the lowest energy that is counted, as in the 2s bands of N, O and F, is left out, so its count can be short.", "Energies are from the Fermi level, and states are counted down to −12 eV. A shell may have gaps between its marks, so its centre is a mean and needn't be a level. Weight in a distant band can pull a mark far out, and the centre too.", "Densities of states are of both spins, and are converged to about 5%, except beside narrow peaks and in dips. Those at the Fermi level are averaged over about 0.1 eV, so beside a steep edge they take in its tail.", "The rest of the states lies in shells that aren't named, such as most elements' outer s, or in no orbital, as between the atoms. Most metals' empty p shells aren't projected on, so their neighbours' counts and shares take in part of that weight.", "The d shell of Sc is wide enough to take in part of the neighbours' states, so its weight in the filled states and at the Fermi level can be too high."], "values": {"filled_shells": {"Sc 3d": {"electrons_per_atom": 1.8, "centre_eV": -2.85, "lower_mark_eV": -5.9, "upper_mark_eV": -0.4}, "Ti 3d": {"electrons_per_atom": 2.7, "centre_eV": -2.76, "lower_mark_eV": -5.8, "upper_mark_eV": -0.3}, "Si 3p": {"electrons_per_atom": 3.0, "centre_eV": -3.28, "lower_mark_eV": -7.5, "upper_mark_eV": -1.5}, "N 2p": {"electrons_per_atom": 4.2, "centre_eV": -4.7, "lower_mark_eV": -5.7, "upper_mark_eV": -3.7}}, "states_at_the_fermi_level_per_eV_per_atom": 0.31, "mean_states_per_eV_per_atom_in_ranges_from_the_fermi_level": {"−1.5 to 0 eV": 0.3, "−0.3 to 0 eV": 0.34, "0 to 0.3 eV": 0.37, "0 to 1.5 eV": 0.5}, "shares_at_the_fermi_level_percent": {"Ti 3d": 43, "Sc 3d": 38, "Si 3p": 9, "N 2p": 3, "the rest": 7}, "states_at_the_fermi_level_per_eV_per_atom_of_its_element": {"Sc 3d": 0.35, "Ti 3d": 0.79, "Si 3p": 0.11, "N 2p": 0.038}}, "structure": {"cell": {"a": 9.479, "b": 5.484, "c": 13.4, "beta": 103.69}, "sites": [["Sc", "8f", 0.1158, 0.0794, 0.0966], ["Sc", "8f", 0.2157, 0.0855, 0.4034], ["Ti", "8f", 0.0581, 0.4153, 0.92], ["Si", "4e", 0, 0.8489, 0.25], ["Si", "8f", 0.1331, 0.4512, 0.2493], ["N", "4c", 0.25, 0.25, 0], ["N", "8f", 0.0817, 0.2549, 0.4999]], "relaxed_in": "r²SCAN", "starting_structure": "a calculated one from the Open Quantum Materials Database"}, "ground_state": {"method": "r²SCAN", "program": "our DFT code", "energy_above_hull_meV_per_atom": 132, "magnetic_order": "none"}, "notes_on_the_results": {"notes": ["Within 1.5 eV of the Fermi level the density of states, per eV and atom and averaged over about 0.1 eV, is highest (0.62) at +1.30 eV. Within 1.5 eV of the Fermi level it is lowest (0.075) at −1.20 eV."]}, "run_times": {"this_property": ["Our DFT code, r²SCAN single point with density of states (24 atoms, 8×8×8 k-mesh, 14×14×14 k-mesh for the density of states): 10 min on 16 vCPUs (Intel Xeon)."]}}